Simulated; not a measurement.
{"formula": "Ba2PtAu3Sb4", "space_group": "P-4m2", "property": "Mössbauer parameters", "of": {"nucleus": "121Sb"}, "method": {"name": "r²SCAN+rVV10", "program": "dft", "known_error": "In our tests its isomer shifts missed 16 measured ones by 0.5 mm/s on average, and its quadrupole couplings missed 83 measured ones of various elements, three of them Sb's, by 10% in the median."}, "notes": ["The parameters are for atoms at rest. Velocities are for the γ ray of 37.13 keV. The coupling is eQVzz, for the ground level's tabulated quadrupole moment Q of −543 mb (Stone, IAEA, INDC(NDS)-0833, 2021). A site's number counts its element's sites in the structure's order.", "The isomer shift is against InSb, from the density at the nucleus by a straight line that is fitted to the measured shifts of 16 sites. In our tests that line put InSb itself at +0.47 mm/s, and not at zero. How well it ranks similar crystals hasn't been tested.", "Spin–orbit coupling is left out, which can move the gradients at and beside Pt, Au and Sb. In our tests it moved some heavy elements' by next to nothing, and Bi's in Bi₂Se₃ by over half."], "caution": "Some of these results are doubtful; see the notes after them.", "values": {"sites": {"Sb1": {"isomer_shift_mm_per_s": -2.0, "quadrupole_coupling_mm_per_s": 9.92, "Vzz_1e21_V_per_m2": -22.6, "asymmetry": 0, "Vzz_axis": "along c"}, "Sb2": {"isomer_shift_mm_per_s": -2.04, "quadrupole_coupling_mm_per_s": 9.42, "Vzz_1e21_V_per_m2": -21.5, "asymmetry": 0, "Vzz_axis": "along c"}, "Sb3": {"isomer_shift_mm_per_s": 0.73, "quadrupole_coupling_mm_per_s": 1.23, "Vzz_1e21_V_per_m2": -2.81, "asymmetry": 0.21, "Vzz_axis": "at right angles to c"}}, "mean_isomer_shift_mm_per_s": -0.65}, "structure": {"cell": {"a": 4.88, "c": 10.836}, "sites": [["Ba", "2g", 0, 0.5, 0.24], ["Pt", "1a", 0, 0, 0], ["Au", "1b", 0.5, 0.5, 0], ["Au", "2g", 0, 0.5, 0.6317], ["Sb", "1c", 0.5, 0.5, 0.5], ["Sb", "1d", 0, 0, 0.5], ["Sb", "2g", 0, 0.5, 0.8817]], "relaxed_in": "r²SCAN+rVV10", "starting_structure": "a calculated one from the Alexandria database"}, "ground_state": {"method": "r²SCAN+rVV10", "program": "dft", "energy_above_hull_meV_per_atom": 110, "magnetic_order": "none"}, "notes_on_the_results": {"notes": ["At Sb3, a coarser mesh of k-points changes the quadrupole coupling by 0.07 mm/s.", "By Löwdin's projections, Sb1's valence shell holds 1.75 s and 3.49 p electrons, of which the p orbital along the axis of Vzz holds 1.32 electrons, and the two across it 1.09 each on average; Sb2's valence shell holds 1.75 s and 3.47 p electrons, of which the p orbital along the axis of Vzz holds 1.30 electrons, and the two across it 1.09 each on average; Sb3's valence shell holds 1.62 s and 3.59 p electrons, of which the p orbital along the axis of Vzz holds 1.18 electrons, and the two across it 1.20 each on average. These counts move charge from anions to cations, so they compare only between sites with like neighbours, and to about 0.03 electron. In our tests such counts followed large changes of a gradient, but not always those of about 10%. In a few test crystals an s electron was worth about −19 mm/s of shift, and a p electron +1."]}, "run_times": {"this_property": ["r²SCAN+rVV10 single point with electric field gradients, 2 runs (10 atoms): 33 s (726 k-points) and 41 s (1,568 k-points) on 16 vCPUs (Intel Xeon).", "r²SCAN+rVV10 single point (10 atoms, 384 k-points): 90 s on 4 vCPUs (Intel Xeon).", "Together these used 26 vCPU-minutes."]}}